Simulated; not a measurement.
{"material": "amorphous Hf₂Sc₂O₇ on monolayer WSe₂", "family": "amorphous insulators on monolayer channels", "design": {"channel": "WSe2", "host": "Hf", "guest": "Sc", "share": 0.5, "nitrogen": 0}, "what": "one periodic stack of amorphous Hf₂Sc₂O₇ and monolayer WSe₂, with two interfaces", "formula": "Hf22Sc22W12H8O81Se24", "method": "A stack is periodic, with one perfect trigonal prismatic sheet of 12 formula units between the two faces of a film of the insulator. The film was melted and quenched alone by the learned potential PET-MAD, with every mass set to 25 u, and four hydrogens on each face, which extra anions balance (two H₂O in an oxide). Restraints kept it within 21 Å, the anions apart, and each hydrogen on an anion near its face. That potential, with D3's dispersion, laid the sheet on the film and set the stack's height. Then r²SCAN+rVV10 relaxed its atoms for up to about eight steps at Γ, and r²SCAN at one other k-point lined up the sheet and the film's middle by the potentials at their atoms. The insulator's edges are medians over 6 cells of the glass alone, which PET-MAD quenched and r²SCAN relaxed. They are from PBE0 with 1/ε∞ of exact exchange, in one snapshot of PET-MAD's zero-point and 300 K vibrations. The sheet is cut from the 2H crystal, as r²SCAN+rVV10 relaxes that. Its edges are the free sheet's in HSE06, each moved as spin–orbit coupling moves r²SCAN's. The code is our DFT code, but for the crystal, the spin–orbit shifts and the glass's ε∞, which are VASP's.", "check_against_measurements": {"summary": "This method failed its check, against 20 barriers for holes by photoemission on MoS₂ and WS₂ of one or more layers. A change of insulator was 1.31 eV off (root mean square), where 0.5 was allowed and predicting no change gives 1.28. The values were 1.0 eV off, and the worst, one each of TiO₂ and ZnO, 2.5 eV. Three changes of channel on silica were 0.95 eV off, against 0.57. Six conduction edges by internal photoemission were from 0.4 eV too low to 1.4 eV too high. These figures are from before hydrogen was tethered to the anions in the melt. The channel's gap, which the barrier for electrons subtracts, is unchecked, as are the density, the permittivity and the bonds.", "properties": {}}, "caveats": ["The barriers rest on the dipoles of the film's faces, which the potential and the assumed amount of hydrogen set, and the standard errors leave that out. The potential feels no long-range field, and nothing keeps a film unpolarised. So a stack's barriers are for the film's middle, between faces whose own can differ by 2 eV. An insulator that is grown on a sheet may meet it quite differently, and its screening of the sheet's gap isn't included.", "A stack has a gap if r²SCAN gives it over 0.3 eV at its one k-point. The others are averaged in, and the mean is unsound if they are the majority.", "By our own rule, a cell is partly crystallised if its cations' strongest Bragg peak is over half a perfect crystal's. Glassy ones have 0.15 to 0.4 of it, and some lie between.", "The hybrid's gaps of these glasses can miss those of real films by about 2 eV either way. Silica's is 9.9 eV against a measured 8.9 (Afanas'ev and Stesmans, 2000).", "The quick quench leaves defects in some films, such as molecules of water, or silicon with under four anions."], "this_stack": {"electron_barrier_ev": 1.882, "hole_barrier_ev": 2.434, "r2scan_gap_at_one_k_point_ev": 2.281}, "mean_of_all_stacks": {"electron_barrier_ev": 2.032, "hole_barrier_ev": 2.284, "percent_with_a_gap": 100.0}, "partly_crystallised": false, "strongest_bragg_peak_of_the_cations": 0.431, "closest_pair_across_without_hydrogen": {"atoms": "Se–O", "angstrom": 3.0}, "hydrogens_on_no_anion": 0, "oxygens_with_two_or_more_hydrogens": 0, "quench_ps": 14.1, "structure_from_learned_potential": {"lattice_angstrom": [[11.424, 0.0, 0.0], [-5.712, 9.894, 0.0], [0.0, 0.0, 22.978]], "sites_fractional": [["W", 0.1724, 0.6828, 0.0669], ["Se", 0.8381, 0.3475, 0.9959], ["Se", 0.8395, 0.3475, 0.1408], ["W", 0.3398, 0.0151, 0.0673], ["Se", 0.0006, 0.6786, 0.997], ["Se", 0.0053, 0.6809, 0.1401], ["W", 0.1724, 0.182, 0.0676], ["Se", 0.8368, 0.8472, 0.9976], ["Se", 0.8373, 0.8474, 0.1407], ["W", 0.3409, 0.5157, 0.0661], ["Se", 0.0046, 0.1806, 0.9955], ["Se", 0.0066, 0.1825, 0.1404], ["W", 0.5058, 0.8482, 0.0672], ["Se", 0.1715, 0.5146, 0.9944], ["Se", 0.1759, 0.5182, 0.1372], ["W", 0.5055, 0.3479, 0.0681], ["Se", 0.1706, 0.0131, 0.9954], ["Se", 0.1735, 0.0156, 0.1392], ["W", 0.6699, 0.6795, 0.0683], ["Se", 0.3392, 0.347, 0.9947], ["Se", 0.3386, 0.3493, 0.1399], ["W", 0.838, 0.0154, 0.0688], ["Se", 0.507, 0.6821, 0.9941], ["Se", 0.5041, 0.6815, 0.14], ["W", 0.6716, 0.1809, 0.0684], ["Se", 0.3394, 0.849, 0.9946], ["Se", 0.3388, 0.8479, 0.1394], ["W", 0.8361, 0.5128, 0.0689], ["Se", 0.5064, 0.1818, 0.9954], ["Se", 0.5047, 0.1809, 0.1406], ["W", 0.0044, 0.8473, 0.0684], ["Se", 0.6716, 0.5139, 0.9957], ["Se", 0.6709, 0.5142, 0.1411], ["W", 0.0057, 0.3482, 0.0675], ["Se", 0.6734, 0.0159, 0.9956], ["Se", 0.6706, 0.0137, 0.1408], ["Sc", 0.128, 0.8561, 0.4409], ["Sc", 0.0939, 0.544, 0.6595], ["Hf", 0.8405, 0.9542, 0.7942], ["Sc", 0.264, 0.9084, 0.612], ["O", 0.3117, 0.8776, 0.4147], ["O", 0.6745, 0.2691, 0.538], ["O", 0.8982, 0.5012, 0.6837], ["O", 0.1871, 0.2325, 0.2776], ["Hf", 0.9725, 0.7787, 0.5717], ["Hf", 0.0793, 0.873, 0.8247], ["Hf", 0.9636, 0.2756, 0.7852], ["O", 0.7293, 0.6842, 0.4072], ["O", 0.2632, 0.0016, 0.8121], ["Hf", 0.8919, 0.6566, 0.7183], ["O", 0.1612, 0.5825, 0.3614], ["O", 0.6407, 0.7898, 0.4955], ["O", 0.9233, 0.0508, 0.4707], ["Sc", 0.0675, 0.5699, 0.5195], ["Sc", 0.3631, 0.8404, 0.4938], ["O", 0.7858, 0.1603, 0.4349], ["O", 0.3587, 0.4694, 0.4854], ["O", 0.4553, 0.4347, 0.7329], ["O", 0.9383, 0.1301, 0.8375], ["Sc", 0.0937, 0.0751, 0.5169], ["O", 0.7643, 0.0487, 0.5671], ["O", 0.305, 0.829, 0.6869], ["O", 0.8182, 0.118, 0.2656], ["O", 0.0374, 0.4226, 0.4561], ["O", 0.5926, 0.4958, 0.5196], ["O", 0.2928, 0.2335, 0.5241], ["Sc", 0.2491, 0.53, 0.4282], ["O", 0.6042, 0.3658, 0.6281], ["O", 0.7063, 0.5914, 0.6813], ["O", 0.6515, 0.7992, 0.8247], ["O", 0.2235, 0.2407, 0.6845], ["Sc", 0.0532, 0.7835, 0.2911], ["O", 0.682, 0.6871, 0.2967], ["Sc", 0.2742, 0.4002, 0.565], ["O", 0.9281, 0.3021, 0.3512], ["O", 0.2382, 0.9625, 0.3108], ["O", 0.5597, 0.013, 0.4954], ["O", 0.2656, 0.5353, 0.6339], ["O", 0.0173, 0.9384, 0.2637], ["O", 0.3435, 0.2153, 0.3529], ["Hf", 0.1467, 0.0728, 0.3352], ["O", 0.0976, 0.6898, 0.5978], ["O", 0.8304, 0.5761, 0.5721], ["O", 0.3183, 0.6916, 0.8517], ["O", 0.9288, 0.8902, 0.8656], ["Sc", 0.3806, 0.3798, 0.3062], ["O", 0.976, 0.8597, 0.4911], ["Sc", 0.998, 0.2367, 0.4235], ["Hf", 0.9394, 0.2197, 0.6184], ["O", 0.4486, 0.6699, 0.7379], ["O", 0.1578, 0.7178, 0.2524], ["O", 0.9723, 0.0948, 0.3562], ["Sc", 0.8765, 0.8833, 0.4115], ["O", 0.4436, 0.8219, 0.3038], ["Hf", 0.1326, 0.6082, 0.8183], ["O", 0.257, 0.6382, 0.5009], ["O", 0.5858, 0.1116, 0.3581], ["O", 0.4234, 0.3968, 0.6086], ["O", 0.7441, 0.8302, 0.7191], ["O", 0.5162, 0.9675, 0.7789], ["O", 0.7817, 0.2803, 0.7774], ["O", 0.4341, 0.109, 0.5917], ["Hf", 0.7529, 0.0998, 0.345], ["Sc", 0.6627, 0.1191, 0.7247], ["Hf", 0.7901, 0.3992, 0.6081], ["O", 0.4137, 0.8655, 0.5817], ["O", 0.0008, 0.4298, 0.841], ["Sc", 0.3617, 0.9908, 0.7436], ["O", 0.4498, 0.6754, 0.4095], ["Hf", 0.6202, 0.637, 0.7469], ["Sc", 0.736, 0.8905, 0.6379], ["O", 0.2754, 0.0505, 0.6818], ["Hf", 0.4902, 0.2857, 0.5478], ["O", 0.0888, 0.4329, 0.2531], ["O", 0.1765, 0.3471, 0.792], ["O", 0.7487, 0.2118, 0.6421], ["Sc", 0.7052, 0.5324, 0.3516], ["O", 0.7006, 0.9142, 0.3803], ["O", 0.9345, 0.0511, 0.647], ["Hf", 0.6427, 0.588, 0.5993], ["O", 0.0132, 0.9604, 0.7609], ["Hf", 0.7228, 0.9851, 0.4839], ["O", 0.5148, 0.1805, 0.7227], ["Hf", 0.542, 0.7338, 0.3341], ["O", 0.0162, 0.8658, 0.3699], ["Hf", 0.48, 0.7904, 0.8047], ["Hf", 0.5865, 0.0622, 0.5854], ["O", 0.1698, 0.5576, 0.7411], ["Sc", 0.6441, 0.2248, 0.442], ["Hf", 0.4242, 0.2753, 0.6828], ["Hf", 0.0889, 0.0308, 0.6773], ["O", 0.9056, 0.5963, 0.3266], ["O", 0.4977, 0.4607, 0.3893], ["O", 0.775, 0.6407, 0.7874], ["Sc", 0.4194, 0.7524, 0.6519], ["O", 0.0159, 0.6436, 0.4499], ["O", 0.0289, 0.3263, 0.6909], ["O", 0.1729, 0.0817, 0.4325], ["O", 0.1197, 0.7518, 0.8798], ["O", 0.9745, 0.4138, 0.5854], ["O", 0.5714, 0.4146, 0.2809], ["O", 0.0799, 0.2445, 0.5586], ["O", 0.2143, 0.873, 0.5203], ["O", 0.5939, 0.9545, 0.6595], ["O", 0.9941, 0.8126, 0.6659], ["O", 0.0517, 0.7153, 0.7751], ["O", 0.1123, 0.9855, 0.5905], ["O", 0.3911, 0.5627, 0.295], ["Hf", 0.3373, 0.2847, 0.4339], ["O", 0.8005, 0.7826, 0.5884], ["Sc", 0.2649, 0.4353, 0.7145], ["Sc", 0.2434, 0.6241, 0.2835], ["O", 0.1979, 0.3366, 0.3998], ["O", 0.5589, 0.6989, 0.6241], ["Hf", 0.5605, 0.6067, 0.4584], ["Sc", 0.0118, 0.2386, 0.283], ["O", 0.7519, 0.4041, 0.4021], ["O", 0.8165, 0.0891, 0.7441], ["O", 0.4818, 0.2384, 0.462], ["Sc", 0.3952, 0.9557, 0.3407], ["Hf", 0.959, 0.4967, 0.3861], ["H", 0.6704, 0.662, 0.2561], ["H", 0.0487, 0.9793, 0.2261], ["H", 0.5759, 0.3378, 0.2666], ["H", 0.0206, 0.4536, 0.2403], ["H", 0.1949, 0.7899, 0.9066], ["H", 0.7696, 0.3512, 0.7929], ["H", 0.8776, 0.8485, 0.9005], ["H", 0.1956, 0.2871, 0.814]]}, "structure_after_r2scan": {"lattice_angstrom": [[11.424, 0.0, 0.0], [-5.712, 9.894, 0.0], [0.0, 0.0, 22.978]], "sites_fractional": [["W", 0.1542, 0.739, 0.0665], ["Se", 0.8205, 0.4052, 0.9945], ["Se", 0.8213, 0.4035, 0.1404], ["W", 0.3213, 0.0713, 0.0663], ["Se", 0.9838, 0.7372, 0.9959], ["Se", 0.988, 0.7381, 0.1403], ["W", 0.1541, 0.2387, 0.066], ["Se", 0.8191, 0.9043, 0.995], ["Se", 0.8196, 0.9053, 0.1406], ["W", 0.3214, 0.5711, 0.0659], ["Se", 0.9864, 0.2376, 0.9933], ["Se", 0.9875, 0.2368, 0.1389], ["W", 0.4875, 0.905, 0.0668], ["Se", 0.1536, 0.5706, 0.9937], ["Se", 0.1556, 0.5732, 0.1373], ["W", 0.4868, 0.4044, 0.0671], ["Se", 0.1528, 0.07, 0.9939], ["Se", 0.1558, 0.0735, 0.1383], ["W", 0.6537, 0.738, 0.0676], ["Se", 0.3214, 0.4046, 0.9933], ["Se", 0.3198, 0.4047, 0.1394], ["W", 0.82, 0.0712, 0.067], ["Se", 0.4887, 0.7386, 0.994], ["Se", 0.4861, 0.7377, 0.1397], ["W", 0.6541, 0.2379, 0.0671], ["Se", 0.3218, 0.9054, 0.9938], ["Se", 0.3206, 0.9049, 0.1396], ["W", 0.8196, 0.5702, 0.0682], ["Se", 0.4882, 0.2388, 0.9941], ["Se", 0.4868, 0.2372, 0.1397], ["W", 0.9859, 0.9047, 0.0677], ["Se", 0.6543, 0.5714, 0.9949], ["Se", 0.6528, 0.5709, 0.1404], ["W", 0.9873, 0.404, 0.0665], ["Se", 0.6542, 0.0719, 0.994], ["Se", 0.6535, 0.0708, 0.14], ["Sc", 0.1388, 0.8386, 0.4404], ["Sc", 0.1021, 0.5348, 0.6594], ["Hf", 0.8474, 0.9449, 0.7979], ["Sc", 0.2687, 0.8919, 0.6084], ["O", 0.3199, 0.8568, 0.4125], ["O", 0.6798, 0.2524, 0.5386], ["O", 0.9065, 0.489, 0.684], ["O", 0.1928, 0.2194, 0.2783], ["Hf", 0.9675, 0.7591, 0.5725], ["Hf", 0.0858, 0.8591, 0.826], ["Hf", 0.9698, 0.2647, 0.7856], ["O", 0.7362, 0.6702, 0.4111], ["O", 0.2707, 0.982, 0.8135], ["Hf", 0.893, 0.6404, 0.7212], ["O", 0.166, 0.565, 0.3606], ["O", 0.6229, 0.7678, 0.5003], ["O", 0.9255, 0.0282, 0.4721], ["Sc", 0.0715, 0.5516, 0.5187], ["Sc", 0.3756, 0.8226, 0.4922], ["O", 0.7937, 0.143, 0.4357], ["O", 0.3619, 0.452, 0.4851], ["O", 0.454, 0.4153, 0.7269], ["O", 0.9487, 0.123, 0.8388], ["Sc", 0.0993, 0.0561, 0.517], ["O", 0.7688, 0.0331, 0.567], ["O", 0.3025, 0.8058, 0.6848], ["O", 0.827, 0.1039, 0.2663], ["O", 0.0419, 0.4058, 0.456], ["O", 0.5961, 0.4774, 0.5177], ["O", 0.2976, 0.2162, 0.5237], ["Sc", 0.2529, 0.5134, 0.4273], ["O", 0.6079, 0.3497, 0.6272], ["O", 0.7172, 0.5717, 0.6774], ["O", 0.6689, 0.8232, 0.838], ["O", 0.2243, 0.2209, 0.6797], ["Sc", 0.0565, 0.7699, 0.2901], ["O", 0.6898, 0.6751, 0.2995], ["Sc", 0.2766, 0.3821, 0.5639], ["O", 0.935, 0.2877, 0.3515], ["O", 0.2427, 0.948, 0.3115], ["O", 0.5673, 0.0006, 0.4948], ["O", 0.2717, 0.5205, 0.6334], ["O", 0.0209, 0.9255, 0.2644], ["O", 0.3499, 0.201, 0.3525], ["Hf", 0.1529, 0.059, 0.335], ["O", 0.1003, 0.6794, 0.5948], ["O", 0.8297, 0.5563, 0.5709], ["O", 0.3231, 0.6834, 0.8532], ["O", 0.9372, 0.8776, 0.8677], ["Sc", 0.3872, 0.3663, 0.306], ["O", 0.9863, 0.8431, 0.4916], ["Sc", 0.004, 0.2186, 0.4255], ["Hf", 0.9437, 0.2037, 0.6176], ["O", 0.4581, 0.6638, 0.7442], ["O", 0.1633, 0.7052, 0.2528], ["O", 0.9746, 0.0781, 0.3576], ["Sc", 0.8859, 0.8694, 0.4107], ["O", 0.4497, 0.808, 0.3032], ["Hf", 0.1392, 0.5962, 0.8184], ["O", 0.2611, 0.6203, 0.501], ["O", 0.5946, 0.095, 0.3595], ["O", 0.4285, 0.3808, 0.6059], ["O", 0.7495, 0.8216, 0.7226], ["O", 0.5186, 0.9513, 0.7766], ["O", 0.7854, 0.2667, 0.7784], ["O", 0.4397, 0.0954, 0.5935], ["Hf", 0.7627, 0.0833, 0.3458], ["Sc", 0.668, 0.1043, 0.7256], ["Hf", 0.7956, 0.3849, 0.6103], ["O", 0.423, 0.8494, 0.5817], ["O", 0.0083, 0.4182, 0.8415], ["Sc", 0.3634, 0.9712, 0.7428], ["O", 0.4531, 0.6594, 0.4091], ["Hf", 0.6152, 0.6193, 0.7349], ["Sc", 0.7418, 0.8753, 0.6407], ["O", 0.2754, 0.0288, 0.6817], ["Hf", 0.4962, 0.2682, 0.5461], ["O", 0.1032, 0.4229, 0.2502], ["O", 0.1815, 0.328, 0.7909], ["O", 0.7542, 0.1965, 0.6425], ["Sc", 0.7119, 0.5185, 0.3535], ["O", 0.7051, 0.896, 0.3834], ["O", 0.9389, 0.0347, 0.6464], ["Hf", 0.6435, 0.5651, 0.5985], ["O", 0.0197, 0.9439, 0.7618], ["Hf", 0.7252, 0.9646, 0.4839], ["O", 0.517, 0.1616, 0.7206], ["Hf", 0.5463, 0.7196, 0.3343], ["O", 0.0242, 0.8501, 0.37], ["Hf", 0.4925, 0.7848, 0.8109], ["Hf", 0.5929, 0.0477, 0.585], ["O", 0.1734, 0.54, 0.7413], ["Sc", 0.6511, 0.2076, 0.4418], ["Hf", 0.4245, 0.2528, 0.6794], ["Hf", 0.0897, 0.0097, 0.6778], ["O", 0.9111, 0.5823, 0.3275], ["O", 0.5029, 0.4468, 0.3896], ["O", 0.7638, 0.6263, 0.7838], ["Sc", 0.4255, 0.7394, 0.655], ["O", 0.0247, 0.6291, 0.4495], ["O", 0.0368, 0.3116, 0.6895], ["O", 0.1759, 0.0681, 0.4318], ["O", 0.1116, 0.7286, 0.8814], ["O", 0.9792, 0.3996, 0.586], ["O", 0.5801, 0.4025, 0.2822], ["O", 0.0814, 0.2265, 0.5563], ["O", 0.2372, 0.8698, 0.5174], ["O", 0.6002, 0.9384, 0.6599], ["O", 0.9866, 0.7931, 0.6664], ["O", 0.0563, 0.7019, 0.7754], ["O", 0.1158, 0.9637, 0.5906], ["O", 0.3975, 0.5488, 0.2955], ["Hf", 0.3431, 0.269, 0.4335], ["O", 0.7954, 0.7635, 0.5863], ["Sc", 0.2616, 0.4101, 0.7122], ["Sc", 0.2514, 0.6128, 0.2831], ["O", 0.2033, 0.3209, 0.3988], ["O", 0.5664, 0.6713, 0.6406], ["Hf", 0.5637, 0.5917, 0.4587], ["Sc", 0.0202, 0.2299, 0.2835], ["O", 0.7586, 0.3889, 0.4029], ["O", 0.8255, 0.0793, 0.7446], ["O", 0.4871, 0.2205, 0.4608], ["Sc", 0.4027, 0.9433, 0.3394], ["Hf", 0.965, 0.4813, 0.3855], ["H", 0.6807, 0.6494, 0.259], ["H", 0.0441, 0.9679, 0.2266], ["H", 0.5877, 0.3267, 0.2687], ["H", 0.0358, 0.445, 0.2376], ["H", 0.1833, 0.7634, 0.9099], ["H", 0.7709, 0.3333, 0.7973], ["H", 0.8797, 0.8318, 0.9004], ["H", 0.1986, 0.2695, 0.8151]]}, "definitions": "The barrier for holes is the channel's valence edge less the insulator's, and that for electrons is the insulator's conduction edge less the channel's. By our own rule, the glass's valence edge passes over one filled level for every 20 anions, which in oxides usually puts it 0.2 to 0.7 eV under the highest, and with nitrogen can put it further. Its conduction edge passes over up to as many empty levels that are spread over fewer than ten atoms.", "run_times": ["r²SCAN and HSE06 on the channel in our DFT code, 2 runs (3 to 12 atoms): 24 to 45 s each on 16 vCPUs (AMD EPYC, Intel Xeon).", "melt, quench and vibrations of the glass with PET-MAD, 6 runs (99 atoms): 1,914 to 2,050 s each on 4 vCPUs (AMD EPYC).", "r²SCAN relaxation of the glass in our DFT code, 6 runs (99 atoms): 105 to 473 s each on 16 vCPUs (AMD EPYC, Intel Xeon).", "levels of the glass in our DFT code, once with HSE06 and twice with dielectric-dependent PBE0, 6 runs (99 atoms): 345 to 867 s each on 16 vCPUs (AMD EPYC, Intel Xeon).", "melt and quench of the film with PET-MAD, 16 runs (133 atoms): 2,034 to 2,488 s each on 4 vCPUs (AMD EPYC).", "relaxation of the sheet on the film with PET-MAD and D3, 16 runs (169 atoms): 428 to 717 s each on 4 vCPUs (AMD EPYC).", "r²SCAN+rVV10 relaxation of the stack in our DFT code, 16 runs (169 atoms): 106 to 193 s each on 16 vCPUs (AMD EPYC)."]}